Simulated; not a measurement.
{"formula": "CeGdPt6", "space_group": "P4/mmm", "property": "relaxed structure and formation energy", "method": {"name": "r²SCAN", "program": "our DFT code", "known_error": "On alloys and other crystals with few anions or none in our tests, it missed measured formation enthalpies by 0.05 eV per atom and volumes by 1.5% on average. Its competing phases and elements may have used any of our builds. Put on one zero, their energies agreed within 0.13 meV per atom in nine of ten, but about one magnetic run in fifty ended in another state."}, "notes": ["A learned potential took the relaxation's first steps, and DFT finished it. No distortion of lower symmetry was looked for, except any that an order of spins or orbitals brings, so the crystal may be unstable against one.", "The values with spin–orbit coupling rest on a further run, with no atom moved and the spins started along c. All the others leave it out. In our tests on six compounds, our DFT code and VASP differed by 0.01 eV per atom on average in the coupling's effect on the formation energy.", "The hull is built from a list of measured and predicted phases of these elements, in the same method. Most of those were relaxed by a learned potential and then loosely by DFT, which in a few left the potential's cell as it was.", "In our tests the cohesive energies of 22 transition metals missed by 0.4 eV per atom on average, and a compound carries its elements' errors in proportion.", "The states at the Fermi level are averaged over about 0.1 eV.", "A label such as Pt1 counts that element's sites, in the structure's order.", "Our list of phases has no other structure of this formula, so none was compared.", "r²SCAN leaves the 4f electron of trivalent Ce at the Fermi level, which can make an insulator a metal. A partly filled 4f shell has several states in r²SCAN, and a calculation can end in one that is up to 0.1 eV per atom above the lowest.", "r²SCAN can choose the wrong magnetic order in a metal."], "caution": "Some of these results are doubtful; see the notes after them.", "values": {"formation_energy_eV_per_atom": -1.022, "energy_above_hull_meV_per_atom": 0, "cohesive_energy_eV_per_atom": 6.28, "band_gap_eV": 0.0, "states_at_fermi_level_per_eV_per_atom": 0.43, "unenhanced_sommerfeld_coefficient_mJ_per_K2_per_mol_of_atoms": 1.01, "density_g_per_cm3": 17.29, "volume_Å3_per_atom": 17.63, "magnetic_order": "antiferromagnetic", "kind_of_order_is_decided_in_this_method": false, "net_moment_μB_per_formula_unit": 0.0, "formation_energy_with_spin_orbit_eV_per_atom": -0.979, "band_gap_with_spin_orbit_eV": 0.0, "states_at_fermi_level_with_spin_orbit_per_eV_per_atom": 0.43, "dimensions_of_bonding": 3, "is_polar": false, "nearest_neighbours_Å": {"Ce–Pt": 2.91, "Pt–Pt": 2.91, "Gd–Pt": 2.92}, "neighbours": {"Ce": "12 Pt (8 at 2.91 and 4 at 2.92 Å) [cuboctahedron]", "Gd": "12 Pt (4 at 2.92 and 8 at 2.93 Å) [cuboctahedron]", "Pt1": "8 Pt at 2.91 Å and 4 Ce at 2.92 Å [cuboctahedron]", "Pt2": "4 Gd at 2.92 Å and 8 Pt at 2.93 Å [cuboctahedron]", "Pt3": "2 Ce at 2.91 Å, 8 Pt (2 at 2.91, 4 at 2.92 and 2 at 2.93 Å) and 2 Gd at 2.93 Å [cuboctahedron]"}, "lowest_mixture_of_other_formulas": [{"formula": "CeGd3Pt12", "space_group": "P4/mmm", "share_of_atoms": 0.5, "formation_energy_eV_per_atom": -1.011, "structure_is_by_analogy": true}, {"formula": "Ce3GdPt12", "space_group": "P4/mmm", "share_of_atoms": 0.5, "formation_energy_eV_per_atom": -1.021, "structure_is_by_analogy": true}], "energy_above_that_mixture_meV_per_atom": -6}, "structure": {"cell": {"a": 4.135, "c": 8.247}, "sites": [["Ce", "1a", 0, 0, 0], ["Gd", "1b", 0, 0, 0.5], ["Pt", "1c", 0.5, 0.5, 0], ["Pt", "1d", 0.5, 0.5, 0.5], ["Pt", "4i", 0, 0.5, 0.248]], "relaxed_in": "r²SCAN", "before_relaxation": {"source": "a guess, made by putting other elements into another crystal's structure, and relaxing or resizing it with learned potentials", "space_group": "P4/mmm", "cell": {"a": 4.134, "c": 8.263}, "sites": [["Ce", "1a", 0, 0, 0], ["Gd", "1b", 0, 0, 0.5], ["Pt", "1c", 0.5, 0.5, 0], ["Pt", "1d", 0.5, 0.5, 0.5], ["Pt", "4i", 0, 0.5, 0.248]]}}, "notes_on_the_results": {"notes": ["The formation energy is relative to fcc Ce, ferromagnetic hcp Gd and fcc Pt.", "The relaxed crystal is itself among the listed phases, one built by analogy with a form of CeYPd₆.", "The magnetic order is undecided, since the lowest states are too close to rank with confidence."]}, "run_times": {"relaxation_and_ground_state": ["The learned potential PET-OMat, first guess at the structure, which DFT may not use (8 atoms): 14 s on 4 vCPUs (AMD EPYC).", "Our DFT code, r²SCAN single point, 8 runs (spin-polarised): from 6 s (8 atoms, 64 k-points) to 20 s (16 atoms, 147 k-points, light settings) on 4 vCPUs (AMD EPYC), summing to 1.7 min.", "Our DFT code, r²SCAN single point, 4 runs (16 atoms, spin-polarised): from 8 s (196 k-points, light settings) to 24 s (288 k-points) on 16 vCPUs, summing to 52 s.", "Our DFT code, r²SCAN relaxation, 3 runs (spin-polarised, 4 steps): from 7 s (8 atoms, 294 k-points) to 43 s (16 atoms, 288 k-points) on 16 vCPUs, summing to 70 s.", "Our DFT code, r²SCAN single point with band energies (16 atoms, 288 k-points, bands at 97 k-points, spin-polarised): 24 s on 16 vCPUs (AMD EPYC).", "Our DFT code, r²SCAN single point with density of states (16 atoms, 64 k-points, 512-point k-mesh for the density of states, spin-polarised): 13 s on 16 vCPUs (AMD EPYC).", "Our DFT code, r²SCAN+SOC single point with density of states (16 atoms, 64 k-points, 512-point k-mesh for the density of states): 1.7 min on 16 vCPUs (Intel Xeon).", "Together these used 78 vCPU-minutes."]}}